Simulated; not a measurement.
{"formula": "EuMg2Sb2", "space_group": "P-3m1", "property": "a calculation that gave no result", "of": "relaxed structure and ground state", "method": {"name": "rVV10", "program": "VASP 6.6.1", "in_general": "The crystal is relaxed with density functional theory in VASP, a plane-wave PAW code, using rVV10, a nonlocal van der Waals functional, with spin. DFT starts from a learned potential's guess (PET-MAD or PET-OMat) where that lies near the starting structure, and from the starting structure too where the guess goes far. A few collinear magnetic orders are tried wherever a moment survives, and the relaxation keeps the starting symmetry unless such an order lowers it. All this is at 0 K, for perfectly ordered crystals, without zero-point energy, spin–orbit coupling or a Hubbard U. VASP gives the energies, forces and stresses, and our own optimiser moves the atoms and the cell, with the stress corrected for the finite cutoff."}, "notes": ["Its times may leave out other runs that it had begun."], "structure": {"relaxed_in": null, "starting_structure": "a measured one from the Crystallography Open Database", "before_relaxation": {"space_group": "P-3m1", "cell": {"a": 4.695, "c": 7.724}, "sites": [["Eu", "1a", 0, 0, 0], ["Mg", "2d", "1/3", "2/3", 0.3692], ["Sb", "2d", "1/3", "2/3", 0.7471]]}}, "notes_on_the_results": {"notes": ["The electrons did not reach self-consistency."]}, "run_times": {"this_calculation": ["VASP, rVV10 single point, 8 runs (spin-polarised): from 3.1 min (10 atoms, 98 k-points, light settings) to 13 min (5 atoms, 450 k-points) on 16 vCPUs, summing to 53 min.", "VASP, rVV10 single point (20 atoms, 48 k-points, spin-polarised, light settings): 17 min on 32 vCPUs (AMD EPYC).", "The learned potential PET-OMat, finite-difference Hessian to precondition DFT's relaxation, 2 runs: 8 s (5 atoms) and 13 s (10 atoms) on 4 vCPUs (AMD EPYC).", "VASP, rVV10 relaxation, 2 runs (spin-polarised): 11 min (5 atoms, 196 k-points, 4 steps) and 13 min (10 atoms, 98 k-points, 3 steps) on 16 vCPUs.", "VASP, rVV10 single point with band energies, with its SCF unconverged, 2 runs (5 atoms, 450 k-points, spin-polarised): 21 to 37 min each on 16 vCPUs.", "VASP, check of an input that wasn't run, unfinished: 2 s on 16 vCPUs (Intel Xeon).", "Together these used 45 vCPU-hours."]}}